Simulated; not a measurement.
{"title": "Selective deposition: binding and first reactions of Hf(MeCp)₂Me(OMe) [methoxo(methyl)bis(methylcyclopentadienyl)hafnium] on amorphous Si₂N₂O with 1.7 NH₂, 3.4 OH and 3.4 NH per nm²", "notation": "A star marks what is bound to the surface. MeCp is methylcyclopentadienyl, Me is methyl and OMe is methoxo.", "series": [{"series": "Selective deposition: Hf(MeCp)₂Me(OMe) [methoxo(methyl)bis(methylcyclopentadienyl)hafnium] on each surface", "what_changes": "the surface"}, {"series": "Selective deposition: each precursor on amorphous Si₂N₂O with 1.7 NH₂, 3.4 OH and 3.4 NH per nm²", "what_changes": "the precursor"}], "method": {"slab": "The slab was cut from a glass that learned NEP potentials quenched from the melt, and that r²SCAN+rVV10 relaxed to zero stress. Its lower part is held, and the cut bonds there are capped with H. The learned PET-MAD-S 1.6 annealed both the glass and the slab's top, and r²SCAN+rVV10 then chose among several forms. For this record DFT relaxed all but the 43 held atoms of the slab's 115 (Si₃₅N₃₈H₂₄O₁₈), in a periodic cell of 10.92 by 10.79 Å at 90° (1.18 nm²) that is 35 Å high.", "dft": "Plane-wave PAW DFT in our DFT code, with a cutoff of 540 eV (around which the plane waves fade out), the Γ point alone, Gaussian smearing of 0.01 eV and a dipole correction. Each gas is one molecule in a box, at the same cutoff. Structures were converged on r²SCAN+rVV10's own forces, to 0.03 eV/Å unless a doubt says otherwise, by our optimiser, in which a learned potential only chooses the next point. Each energy is then a single point with a search for lower electronic states, magnetic ones included. The values in HSE06-D3(BJ), optB88-vdW, rev-vdW-DF2 and ωB97M-V are such single points on r²SCAN+rVV10's structures, and not those methods' own minima or saddles. VASP 6.6.1 repeated r²SCAN+rVV10's single points, with its own PAW datasets and a cutoff of 600 eV.", "search_for_poses": "Poses of the whole molecule were proposed by the learned potential PET-MAD-S 1.6.0 and another learned potential, from 240 starts and by brief heating. DFT relaxed 6 of the lowest. The bound state is the lowest that stayed whole, of those and of the reactions' own starts, and a lower one may exist.", "search_for_reactions": "The sorts of reaction were chosen by rule, from the molecule's groups and the face's sites. Each was searched with the potential PET-MAD (PET-MAD-S 1.6, learned from r²SCAN without spin), with D3(BJ) added, from many docked starts at a few sites of each kind and from the lowest poses, by climbing from half-made bonds and by driving them. A second search with a learned potential proposed further paths. DFT followed the likeliest paths of the likeliest sorts, going by their tops and by how firmly their products are held. A product is its own path's, and a lower one may lie at another site. A saddle has a negative curvature in DFT, and was followed down on both sides. No barrier was searched for between the gas, the bound state and a path's own start. A lower path, or another reaction altogether, may exist.", "warnings": "The optimiser's points go through the program's interface for dynamics, which can warn of a trajectory's energy whenever the search jumps to an unrelated structure. A real change of electronic state at a given structure shows against its single point, and is then listed as a doubt.", "states": "All of these are r²SCAN+rVV10's, unless a key names another method. An atom's number is its place in the cell, and a bonded neighbour is any atom within about 1.3 times the sum of the covalent radii, which at a saddle can be a mere contact. Energies count from the surface before the step, with any arriving gas far away. An imaginary wavenumber is from DFT's curvature along a direction that the optimiser's model gave, so its size is a lower limit. A slab's gap and edges are those of the whole thin slab at its k-points, surface states and underside included, so they aren't the material's own. Where a molecule has no bound empty level, its LUMO is a state of its box. The dipole is the whole cell's, and is positive where its positive end is on top. Lists of vibrations hold the other atoms still, and so can give a smaller imaginary one. Positions are those of the molecule and the atoms that hold it, with the vacuum along +z."}, "known_errors": ["This method's transition states missed our check against measurements: r²SCAN+rVV10 put 18 of 19, mostly of small molecules on silicon and metals, lower against the gas than experiments do, and was off by 0.38 eV on average (76% of their mean size, or 3.7 decades in a rate at 250 °C), and rev-vdW-DF2 by 0.30 eV (59%). A second check judged r²SCAN+rVV10's mean errors by pass marks that we fixed beforehand. Its measurements are mostly of small molecules, and its desorptions mostly of weakly bound ones, near 200 K. The 55 free-energy barriers to desorption from metals were 22% off, mostly too high, which passes, but is no better than guessing one value for all (rev-vdW-DF2 was 30% off, mostly too low, and misses). Without Au and Ag r²SCAN+rVV10's error is 32%, which would miss. The 31 on bare oxides and graphite were 18% off, which passes (rev-vdW-DF2 was 29% off, and misses). The 20 prefactors of desorption were 1.5 decades off, mostly too high, which only just passes, but is no better than guessing one value for all. The 16 free-energy barriers to a first reaction on metals were 26% off, mostly too low, which misses (rev-vdW-DF2 was 26% off, mostly too low, and misses). The 14 free-energy barriers to a layer's decomposition on metals were 51% off, mostly too high, which misses, and is no better than guessing one value for all (rev-vdW-DF2 was 50% off, and misses). The worst was four times too high, in a perfect layer that left its fragments no free site, and 3 more layers gave no value. The 10 chances that a precursor reacts at a collision were 4.2 decades off, too high in 8, which misses, and is no better than guessing one value for all (rev-vdW-DF2 was 4.0 decades off, too high in 8, and misses). About half of those references are our estimates from the dose that saturates a face, whereas the calculation is for its best site. The 12 chances that H₂ or CH₄ reacts at a collision with a metal were 1.6 decades off, too high in 12, which passes (rev-vdW-DF2 was 1.0 decades off, too high in 10, and passes). The 43 full layers' densities were 27% off, which misses. On metals the outcome was right for 42 of 43 molecules that react on heating, and 18 of 27 that leave whole, which misses. Another 5 of its slowest cases hadn't ended. No rate was checked for a precursor of Mo, Ru or Hf, on a native oxide, or for any precursor on a layer.", "In r²SCAN+rVV10, 39 bound states moved by 0.02 eV on average (1% of the binding), and by 0.2 eV at most. The tops of 34 fastest reactions moved by 0.11 eV (11% of the barrier): four were lower by 0.1 to 0.5 eV, and three were higher, the worst by 0.8 and 1.2 eV. Once a slower reaction's top fell by 0.5 eV, which made it the fastest. Both searches share their potentials and their rules for sites, so they can miss the same path.", "Outside the rates, energies are electronic ones, extrapolated to no smearing, with no zero-point, thermal or entropy terms and no spin–orbit coupling. They hold for this slab and coverage, and the slab's size wasn't varied for this case.", "The face is one ideal slab, without steps, defects or impurities other than any that its description names, and it carries one such molecule in each cell.", "These are calculated steps on ideal slabs, and no forecast of whether or where a film grows, even where the methods agree. A rule that we built on such steps called 22 of 50 published cases of selective deposition rightly (44%), where always saying “no selectivity” gets 25.", "The Si₂N₂O slab isn't in its lowest form. The values here count from the slab as it was prepared, unless they say otherwise."], "doubts": ["This is one patch of 1.2 nm² of one glass, whose sites differ from each other and from other patches'. Its top has tetrahedra that share an edge, which may be unusually reactive."], "binding": {"value": {"quantity": "adsorption energy, which is negative where it binds. With its sign turned it's the barrier to desorption, if none lies in the way of adsorption", "eV": {"r²SCAN+rVV10": -1.14, "HSE06-D3(BJ)": -1.29, "optB88-vdW": -1.38, "rev-vdW-DF2": -1.04, "ωB97M-V": -1.26, "r²SCAN+rVV10 in VASP": -1.17}, "agreement": "The slab's 5 methods with dispersion agree on the sign, and span 0.34 eV, or 30% of r²SCAN+rVV10's value."}, "relaxed_poses_above_the_lowest_in_r²SCAN+rVV10_eV": "0.00, 0.00, 0.00, 0.13, 0.19, 0.24. These are the relaxations' own energies, before any search for a lower magnetic state.", "held_by": "1 hydrogen bond between its O and the face's H", "shortest_distances_Å": {"its O to the face's H": 1.97}, "states": {"the surface alone": {"bonded_neighbours_Å": {"H99": "N85 1.01", "H100": "N83 1.01"}, "bader_charges_e": {"H99": 0.41, "H100": 0.41}, "gap_eV": {"r²SCAN+rVV10": 4.45, "HSE06-D3(BJ)": 5.21}, "band_edges_from_the_vacuum_eV": {"r²SCAN+rVV10": {"highest_filled": -5.58, "lowest_empty": -1.13}, "HSE06-D3(BJ)": {"highest_filled": -6.24, "lowest_empty": -1.03}}, "dipole_e_Å": -0.1}, "the free molecule": {"bonded_neighbours_Å": {"Hf116": "O148 1.93, 11 C at 2.26 to 2.56", "C130": "H136 1.08, C135 1.41, C131 1.42, Hf116 2.52", "O148": "C147 1.39, Hf116 1.93"}, "bader_charges_e": {"Hf116": 2.27, "C130": -0.15, "O148": -1.24}, "homo_lumo_gap_eV": {"r²SCAN+rVV10": 4.4, "HSE06-D3(BJ)": 5.19}}, "the bound molecule": {"bonded_neighbours_Å": {"H99": "N85 1.02", "H100": "N83 1.01", "Hf116": "O148 1.94, 11 C at 2.25 to 2.56", "C130": "H136 1.08, C135 1.42, C131 1.42, Hf116 2.50", "O148": "C147 1.40, Hf116 1.94"}, "bader_charges_e": {"H99": 0.46, "H100": 0.42, "Hf116": 2.28, "C130": -0.2, "O148": -1.24, "sum over the atoms from the gas": 0.02}, "gap_eV": {"r²SCAN+rVV10": 3.88, "HSE06-D3(BJ)": 4.7}, "dipole_e_Å": -0.15}}, "vibrations": {"method": "r²SCAN+rVV10, harmonic, with imaginary wavenumbers written as negative", "moving_atoms": "C14H21HfO", "zero_point_energy_less_the_reactants_eV": 0.04, "wavenumbers_per_cm": [3245, 3227, 3227, 3222, 3219, 3210, 3206, 3203, 3188, 3126, 3112, 3079, 3068, 3066, 3058, 3033, 3027, 3019, 3009, 2982, 2961, 1521, 1519, 1502, 1496, 1494, 1485, 1481, 1479, 1469, 1444, 1441, 1437, 1434, 1417, 1413, 1405, 1400, 1374, 1368, 1266, 1264, 1259, 1250, 1184, 1177, 1171, 1144, 1109, 1096, 1086, 1068, 1063, 1053, 1051, 1049, 1046, 996, 993, 951, 949, 948, 917, 895, 884, 874, 867, 862, 834, 816, 797, 722, 652, 647, 642, 639, 637, 635, 626, 570, 471, 449, 356, 337, 336, 334, 305, 296, 271, 262, 259, 218, 211, 184, 176, 167, 154, 140, 136, 122, 108, 106, 82, 73, 63, 60, 51, 43, 38, 27, 22]}, "positions_Å": "N83 2.06 11.54 15.55; N85 2.35 6.67 15.78; H99 2.30 6.91 16.78; H100 2.30 10.99 16.38; Hf116 3.93 7.70 19.46; C117 5.14 5.73 18.47; C118 4.69 5.27 19.74; C119 3.68 4.20 19.98; C120 5.37 6.03 20.72; C121 6.25 6.93 20.07; C122 6.11 6.75 18.68; H123 4.76 5.39 17.52; H124 2.99 4.47 20.78; H125 4.18 3.27 20.28; H126 3.11 3.99 19.08; H127 5.24 5.93 21.79; H128 6.90 7.64 20.56; H129 6.62 7.30 17.91; C130 3.56 9.55 17.81; C131 2.79 9.91 18.95; C132 1.30 9.98 19.02; C133 3.71 10.18 19.99; C134 5.02 10.00 19.50; C135 4.93 9.61 18.14; H136 3.17 9.20 16.87; H137 0.95 11.01 18.91; H138 0.93 9.61 19.98; H139 0.84 9.39 18.23; H140 3.44 10.46 21.00; H141 5.94 10.13 20.07; H142 5.75 9.38 17.48; C143 3.11 7.72 21.55; H144 2.20 8.33 21.59; H145 2.83 6.71 21.86; H146 3.78 8.11 22.32; C147 1.05 6.29 18.85; O148 2.28 6.94 18.75; H149 0.29 6.82 18.27; H150 0.73 6.25 19.90; H151 1.12 5.26 18.47"}, "reactions": [{"sort": "exchange of its OMe with the face's O–H", "equation": "O–H* + Hf(MeCp)₂Me(OMe) → O–Hf(MeCp)₂Me* + MeOH", "reacting_bonds": {"where_the_path's_search_began": "at an OH bonded to one Si, with that group's own hydrogen", "bonds_to_form": ["H110–O148", "Hf116–O109"], "bonds_to_break": ["O109–H110"], "bonds_free_to_break_or_stay": ["Hf116–O148"]}, "outcome": "One saddle was found on the path.", "values": [{"quantity": "barrier, from the bound molecule to the highest saddle", "eV": {"r²SCAN+rVV10": 0.62, "HSE06-D3(BJ)": 0.68, "optB88-vdW": 0.7, "rev-vdW-DF2": 0.66, "ωB97M-V": 0.7, "r²SCAN+rVV10 in VASP": 0.61}, "agreement": "The slab's 5 methods with dispersion span 0.08 eV, or 13% of r²SCAN+rVV10's value."}, {"quantity": "energy of the highest saddle, from the reactants apart", "eV": {"r²SCAN+rVV10": -0.52, "HSE06-D3(BJ)": -0.61, "optB88-vdW": -0.68, "rev-vdW-DF2": -0.38, "ωB97M-V": -0.56, "r²SCAN+rVV10 in VASP": -0.56}, "agreement": "The slab's 5 methods with dispersion agree on the sign, and span 0.30 eV, or 58% of r²SCAN+rVV10's value."}, {"quantity": "reaction energy with all the products on the surface, from the reactants apart", "eV": {"r²SCAN+rVV10": -0.75, "HSE06-D3(BJ)": -0.83, "optB88-vdW": -0.91, "rev-vdW-DF2": -0.55, "ωB97M-V": -0.92, "r²SCAN+rVV10 in VASP": -0.8}, "agreement": "The slab's 5 methods with dispersion agree on the sign, and span 0.37 eV, or 49% of r²SCAN+rVV10's value."}, {"quantity": "reaction energy with the by-product in the gas, from the reactants apart", "eV": {"r²SCAN+rVV10": -0.61, "HSE06-D3(BJ)": -0.83, "optB88-vdW": -0.75, "rev-vdW-DF2": -0.51, "ωB97M-V": -0.74, "r²SCAN+rVV10 in VASP": -0.63}, "agreement": "The slab's 5 methods with dispersion agree on the sign, and span 0.32 eV, or 52% of r²SCAN+rVV10's value."}, {"quantity": "desorption energy of the by-product, which includes the surface's relaxation afterwards, with no barrier searched for", "eV": {"r²SCAN+rVV10": 0.14, "HSE06-D3(BJ)": 0.0, "optB88-vdW": 0.15, "rev-vdW-DF2": 0.04, "ωB97M-V": 0.18, "r²SCAN+rVV10 in VASP": 0.17}, "agreement": "The slab's 5 methods with dispersion span 0.18 eV, or 129% of r²SCAN+rVV10's value."}], "states": [{"state": "the path's start", "is": "a minimum", "energy_eV": -0.85, "lengths_Å": {"H110–O148": 1.66, "Hf116–O109": 3.43, "O109–H110": 0.99, "Hf116–O148": 2.0}, "bonded_neighbours_Å": {"O109": "H110 0.99, Si80 1.59", "H110": "O109 0.99", "Hf116": "O148 2.00, 11 C at 2.25 to 2.60", "O148": "C147 1.42, Hf116 2.00"}, "bader_charges_e": {"O109": -1.52, "H110": 0.66, "Hf116": 2.27, "O148": -1.24, "sum over the atoms from the gas": 0.04}, "gap_eV": {"r²SCAN+rVV10": 4.07, "HSE06-D3(BJ)": 5.06}, "dipole_e_Å": 0.08}, {"state": "the saddle", "is": "a saddle", "energy_eV": -0.52, "lengths_Å": {"H110–O148": 1.18, "Hf116–O109": 2.62, "O109–H110": 1.22, "Hf116–O148": 2.14}, "angles_deg": {"O109–H110–O148": 148, "Hf116–O148–H110": 89, "H110–O109–Hf116": 67, "O148–Hf116–O109": 57}, "imaginary_wavenumber_per_cm": 446, "bonded_neighbours_Å": {"O109": "H110 1.22, Si80 1.59, Hf116 2.62", "H110": "O148 1.18, O109 1.22", "Hf116": "O148 2.14, O109 2.62, 11 C at 2.27 to 2.59", "O148": "H110 1.18, C147 1.42, Hf116 2.14"}, "bader_charges_e": {"O109": -1.55, "H110": 0.65, "Hf116": 2.27, "O148": -1.24}, "gap_eV": {"r²SCAN+rVV10": 3.96, "HSE06-D3(BJ)": 4.98}, "dipole_e_Å": 0.11}, {"state": "the path's end", "is": "a minimum", "energy_eV": -0.75, "lengths_Å": {"H110–O148": 0.97, "Hf116–O109": 2.18, "O109–H110": 1.99, "Hf116–O148": 2.35}, "bonded_neighbours_Å": {"O109": "Si80 1.58, Hf116 2.18", "H110": "O148 0.97", "Hf116": "O109 2.18, O148 2.35, 11 C at 2.31 to 2.63", "O148": "H110 0.97, C147 1.44, Hf116 2.35"}, "bader_charges_e": {"O109": -1.57, "H110": 0.63, "Hf116": 2.31, "O148": -1.19}, "gap_eV": {"r²SCAN+rVV10": 4.47, "HSE06-D3(BJ)": 5.15}, "dipole_e_Å": 0.03}, {"state": "the surface after the step", "is": "a minimum", "lengths_Å": {"Hf116–O109": 1.99}, "bonded_neighbours_Å": {"O109": "Si80 1.59, Hf116 1.99", "Hf116": "O109 1.99, 11 C at 2.23 to 2.60"}, "bader_charges_e": {"O109": -1.52, "Hf116": 2.29}, "gap_eV": {"r²SCAN+rVV10": 3.94, "HSE06-D3(BJ)": 4.96}, "band_edges_from_the_vacuum_eV": {"r²SCAN+rVV10": {"highest_filled": -5.12, "lowest_empty": -1.18}, "HSE06-D3(BJ)": {"highest_filled": -5.76, "lowest_empty": -0.8}}, "dipole_e_Å": 0.19}, {"state": "the leaving gas", "is": "a molecule of CH₄O", "lengths_Å": {"H110–O148": 0.96}, "bonded_neighbours_Å": {"H110": "O148 0.96", "O148": "H110 0.96, C147 1.42"}, "bader_charges_e": {"H110": 0.56, "O148": -1.11}, "homo_lumo_gap_eV": {"r²SCAN+rVV10": 6.43, "HSE06-D3(BJ)": 7.08}}], "vibrations_at_its_top": {"method": "r²SCAN+rVV10, harmonic, with imaginary wavenumbers written as negative", "moving_atoms": "C14H22HfO3", "zero_point_energy_less_the_reactants_eV": -0.0, "wavenumbers_per_cm": [3576, 3243, 3238, 3230, 3226, 3221, 3219, 3211, 3206, 3131, 3115, 3111, 3102, 3080, 3073, 3068, 3067, 3027, 3010, 3009, 2992, 1720, 1530, 1527, 1503, 1498, 1491, 1487, 1484, 1483, 1471, 1453, 1449, 1444, 1443, 1424, 1409, 1401, 1398, 1385, 1382, 1281, 1269, 1268, 1265, 1199, 1178, 1176, 1152, 1106, 1095, 1088, 1074, 1074, 1062, 1061, 1045, 1040, 1034, 996, 991, 957, 953, 926, 919, 901, 885, 878, 874, 869, 836, 832, 820, 802, 723, 669, 648, 645, 642, 634, 630, 626, 620, 611, 489, 453, 428, 356, 346, 336, 335, 330, 315, 306, 293, 287, 284, 273, 251, 242, 238, 234, 225, 210, 179, 166, 157, 146, 130, 124, 117, 82, 72, 66, 54, 48, 40, 23, 20, -397]}, "positions_Å": {"the saddle": "Si80 11.23 0.89 15.30; O109 10.53 0.97 16.72; H110 9.43 0.69 17.17; Hf116 10.43 1.11 19.33; C117 11.91 -0.81 18.64; C118 11.12 -1.36 19.66; C119 10.21 -2.54 19.53; C120 11.44 -0.66 20.86; C121 12.44 0.29 20.56; C122 12.72 0.22 19.18; H123 11.86 -1.14 17.61; H124 9.27 -2.40 20.07; H125 10.69 -3.43 19.94; H126 9.99 -2.74 18.48; H127 11.00 -0.84 21.83; H128 12.89 0.96 21.28; H129 13.42 0.83 18.63; C130 10.02 3.40 18.45; C131 9.42 3.46 19.73; C132 7.99 3.74 20.03; C133 10.46 3.29 20.68; C134 11.69 3.19 19.99; C135 11.42 3.23 18.61; H136 9.50 3.41 17.51; H137 7.80 4.82 19.98; H138 7.72 3.41 21.03; H139 7.31 3.26 19.32; H140 10.32 3.27 21.75; H141 12.66 3.09 20.44; H142 12.16 3.17 17.82; C143 8.91 0.68 20.96; H144 7.99 1.22 20.76; H145 8.66 -0.39 20.98; H146 9.23 0.94 21.97; C147 7.72 -0.36 18.18; O148 8.73 0.64 18.11; H149 7.11 -0.32 17.29; H150 7.11 -0.19 19.07; H151 8.15 -1.36 18.24", "the surface after the step": "Si80 11.28 0.86 15.28; O109 10.63 0.94 16.73; Hf116 10.61 0.90 18.72; C117 12.38 -0.89 18.46; C118 11.54 -1.41 19.46; C119 10.81 -2.71 19.39; C120 11.62 -0.54 20.57; C121 12.54 0.49 20.27; C122 13.00 0.29 18.95; H123 12.48 -1.33 17.48; H124 9.87 -2.69 19.94; H125 11.43 -3.51 19.82; H126 10.59 -2.98 18.35; H127 11.07 -0.65 21.50; H128 12.82 1.30 20.92; H129 13.69 0.93 18.41; C130 9.05 2.88 18.67; C131 9.00 2.42 20.01; C132 7.78 1.95 20.74; C133 10.29 2.59 20.56; C134 11.12 3.18 19.58; C135 10.35 3.37 18.42; H136 8.24 2.78 17.96; H137 7.26 2.80 21.18; H138 8.04 1.26 21.55; H139 7.09 1.44 20.07; H140 10.57 2.34 21.57; H141 12.16 3.44 19.69; H142 10.71 3.77 17.48; C143 8.77 -0.37 18.83; H144 7.95 0.18 18.36; H145 8.93 -1.26 18.21; H146 8.44 -0.70 19.81"}}, {"sort": "exchange of its Me with the face's O–H", "equation": "O–H* + Hf(MeCp)₂Me(OMe) → O–Hf(MeCp)₂(OMe)* + CH₄", "reacting_bonds": {"where_the_path's_search_began": "at an OH bonded to one Si, with that group's own hydrogen, from a start that also touches an OH bonded to one Si", "bonds_to_form": ["H110–C143", "Hf116–O109"], "bonds_to_break": ["O109–H110", "Hf116–C143"], "pairs_that_the_search_drew_together": ["Hf116–O102"]}, "outcome": "One saddle was found on the path. The product has a lower form, which a learned potential found and DFT relaxed, and the way to it wasn't calculated.", "values": [{"quantity": "barrier, from the bound molecule to the highest saddle", "eV": {"r²SCAN+rVV10": 0.89, "HSE06-D3(BJ)": 0.99, "optB88-vdW": 0.99, "rev-vdW-DF2": 0.97, "ωB97M-V": 1.02, "r²SCAN+rVV10 in VASP": 0.87}, "agreement": "The slab's 5 methods with dispersion span 0.13 eV, or 15% of r²SCAN+rVV10's value."}, {"quantity": "energy of the highest saddle, from the reactants apart", "eV": {"r²SCAN+rVV10": -0.25, "HSE06-D3(BJ)": -0.3, "optB88-vdW": -0.39, "rev-vdW-DF2": -0.07, "ωB97M-V": -0.24, "r²SCAN+rVV10 in VASP": -0.3}, "agreement": "The slab's 5 methods with dispersion agree on the sign, and span 0.32 eV, or 128% of r²SCAN+rVV10's value."}, {"quantity": "reaction energy with all the products on the surface, from the reactants apart", "eV": {"r²SCAN+rVV10": -2.47, "HSE06-D3(BJ)": -2.58, "optB88-vdW": -2.68, "rev-vdW-DF2": -2.26, "ωB97M-V": -2.54, "r²SCAN+rVV10 in VASP": -2.51}, "agreement": "The slab's 5 methods with dispersion agree on the sign, and span 0.42 eV, or 17% of r²SCAN+rVV10's value."}, {"quantity": "reaction energy with the by-product in the gas, from the reactants apart", "eV": {"r²SCAN+rVV10": -2.27, "HSE06-D3(BJ)": -2.36, "optB88-vdW": -2.41, "rev-vdW-DF2": -2.08, "ωB97M-V": -2.32, "r²SCAN+rVV10 in VASP": -2.3}, "agreement": "The slab's 5 methods with dispersion agree on the sign, and span 0.33 eV, or 15% of r²SCAN+rVV10's value."}, {"quantity": "the same, with the product in its settled form", "eV": {"r²SCAN+rVV10": -2.46, "HSE06-D3(BJ)": -2.55, "optB88-vdW": -2.61, "rev-vdW-DF2": -2.29, "ωB97M-V": -2.51, "r²SCAN+rVV10 in VASP": -2.49}, "agreement": "The slab's 5 methods with dispersion agree on the sign, and span 0.32 eV, or 13% of r²SCAN+rVV10's value."}, {"quantity": "desorption energy of the by-product, which includes the surface's relaxation afterwards, with no barrier searched for", "eV": {"r²SCAN+rVV10": 0.2, "HSE06-D3(BJ)": 0.22, "optB88-vdW": 0.27, "rev-vdW-DF2": 0.18, "ωB97M-V": 0.22, "r²SCAN+rVV10 in VASP": 0.21}, "agreement": "The slab's 5 methods with dispersion agree on the sign, and span 0.09 eV, or 45% of r²SCAN+rVV10's value."}], "states": [{"state": "the saddle", "is": "a saddle", "energy_eV": -0.25, "lengths_Å": {"H110–C143": 1.49, "Hf116–O109": 2.4, "O109–H110": 1.1, "Hf116–C143": 2.54, "Hf116–O102": 4.27}, "angles_deg": {"O109–H110–C143": 167, "Hf116–C143–H110": 61, "H110–O109–Hf116": 69, "C143–Hf116–O109": 63}, "imaginary_wavenumber_per_cm": 491, "bonded_neighbours_Å": {"O102": "H103 0.97, Si73 1.63", "O109": "H110 1.10, Si80 1.61, Hf116 2.40", "H110": "O109 1.10, Hf116 2.25", "Hf116": "O148 2.00, O109 2.40, H110 2.25, 11 C at 2.50 to 2.58", "C143": "H145 1.09, H146 1.09, H144 1.10, Hf116 2.54"}, "bader_charges_e": {"O102": -1.49, "O109": -1.51, "H110": 0.55, "Hf116": 2.33, "C143": -0.48}, "gap_eV": {"r²SCAN+rVV10": 4.15, "HSE06-D3(BJ)": 4.94}, "dipole_e_Å": 0.33}, {"state": "the path's end", "is": "a minimum", "energy_eV": -2.47, "lengths_Å": {"H110–C143": 1.09, "Hf116–O109": 2.02, "O109–H110": 4.17, "Hf116–C143": 5.3, "Hf116–O102": 4.52}, "bonded_neighbours_Å": {"O102": "H103 0.97, Si73 1.63", "O109": "Si80 1.59, Hf116 2.02", "H110": "C143 1.09", "Hf116": "O148 1.94, O109 2.02, 10 C at 2.46 to 2.62", "C143": "H145 1.09, H110 1.09, H144 1.09, H146 1.09"}, "bader_charges_e": {"O102": -1.49, "O109": -1.54, "H110": -0.01, "Hf116": 2.41, "C143": 0.01}, "gap_eV": {"r²SCAN+rVV10": 4.02, "HSE06-D3(BJ)": 4.95}, "dipole_e_Å": 0.3}, {"state": "the surface after the step", "is": "a minimum", "lengths_Å": {"Hf116–O109": 2.02, "Hf116–O102": 4.5}, "bonded_neighbours_Å": {"O102": "H103 0.97, Si73 1.63", "O109": "Si80 1.59, Hf116 2.02", "Hf116": "O148 1.93, O109 2.02, 10 C at 2.47 to 2.61"}, "bader_charges_e": {"O102": -1.49, "O109": -1.54, "Hf116": 2.41}, "gap_eV": {"r²SCAN+rVV10": 4.02, "HSE06-D3(BJ)": 4.95}, "band_edges_from_the_vacuum_eV": {"r²SCAN+rVV10": {"highest_filled": -4.97, "lowest_empty": -0.95}, "HSE06-D3(BJ)": {"highest_filled": -5.56, "lowest_empty": -0.61}}, "dipole_e_Å": 0.3}, {"state": "the settled product", "bonded_neighbours_Å": {"O102": "H103 0.97, Si73 1.63", "O109": "Si80 1.58, Hf116 2.01", "Hf116": "O148 1.95, O109 2.01, 10 C at 2.48 to 2.57"}, "bader_charges_e": {"O102": -1.48, "O109": -1.54, "Hf116": 2.41}, "gap_eV": {"r²SCAN+rVV10": 4.18, "HSE06-D3(BJ)": 5.02}, "dipole_e_Å": 0.25}]}, {"sort": "exchange of its OMe with the face's N–H", "equation": "N–H* + Hf(MeCp)₂Me(OMe) → N–Hf(MeCp)₂Me* + MeOH", "reacting_bonds": {"where_the_path's_search_began": "at an NH₂ bonded to one Si, with that group's own hydrogen", "bonds_to_form": ["H114–O148", "Hf116–N113"], "bonds_to_break": ["N113–H114"], "bonds_free_to_break_or_stay": ["Hf116–O148"]}, "outcome": "One saddle was found on the path.", "values": [{"quantity": "barrier, from the bound molecule to the highest saddle", "eV": {"r²SCAN+rVV10": 1.29, "HSE06-D3(BJ)": 1.31, "optB88-vdW": 1.38, "rev-vdW-DF2": 1.31, "ωB97M-V": 1.41, "r²SCAN+rVV10 in VASP": 1.27}, "agreement": "The slab's 5 methods with dispersion span 0.12 eV, or 9% of r²SCAN+rVV10's value."}, {"quantity": "energy of the highest saddle, from the reactants apart", "eV": {"r²SCAN+rVV10": 0.15, "HSE06-D3(BJ)": 0.02, "optB88-vdW": -0.01, "rev-vdW-DF2": 0.27, "ωB97M-V": 0.15, "r²SCAN+rVV10 in VASP": 0.1}, "agreement": "The slab's 5 methods with dispersion lie on both sides of zero, and span 0.28 eV, or 187% of r²SCAN+rVV10's value."}, {"quantity": "reaction energy with all the products on the surface, from the reactants apart", "eV": {"r²SCAN+rVV10": -0.46, "HSE06-D3(BJ)": -0.68, "optB88-vdW": -0.66, "rev-vdW-DF2": -0.34, "ωB97M-V": -0.58, "r²SCAN+rVV10 in VASP": -0.5}, "agreement": "The slab's 5 methods with dispersion agree on the sign, and span 0.34 eV, or 74% of r²SCAN+rVV10's value."}, {"quantity": "reaction energy with the by-product in the gas, from the reactants apart", "eV": {"r²SCAN+rVV10": 0.28, "HSE06-D3(BJ)": 0.03, "optB88-vdW": 0.14, "rev-vdW-DF2": 0.36, "ωB97M-V": 0.16, "r²SCAN+rVV10 in VASP": 0.25}, "agreement": "The slab's 5 methods with dispersion agree on the sign, and span 0.33 eV, or 118% of r²SCAN+rVV10's value."}, {"quantity": "desorption energy of the by-product, which includes the surface's relaxation afterwards, with no barrier searched for", "eV": {"r²SCAN+rVV10": 0.74, "HSE06-D3(BJ)": 0.71, "optB88-vdW": 0.8, "rev-vdW-DF2": 0.69, "ωB97M-V": 0.74, "r²SCAN+rVV10 in VASP": 0.75}, "agreement": "The slab's 5 methods with dispersion agree on the sign, and span 0.11 eV, or 15% of r²SCAN+rVV10's value."}], "states": [{"state": "the saddle", "is": "a saddle", "energy_eV": 0.15, "lengths_Å": {"H114–O148": 1.17, "Hf116–N113": 2.35, "N113–H114": 1.3, "Hf116–O148": 2.28}, "angles_deg": {"N113–H114–O148": 146, "Hf116–O148–H114": 79, "H114–N113–Hf116": 74, "O148–Hf116–N113": 61}, "imaginary_wavenumber_per_cm": 586, "bonded_neighbours_Å": {"N113": "H115 1.02, H114 1.30, Si84 1.71, Hf116 2.35", "H114": "O148 1.17, N113 1.30", "Hf116": "O148 2.28, 11 C at 2.29 to 2.59, N113 2.35", "O148": "H114 1.17, C147 1.41, Hf116 2.28"}, "bader_charges_e": {"N113": -1.73, "H114": 0.57, "Hf116": 2.25, "O148": -1.22}, "gap_eV": {"r²SCAN+rVV10": 4.39, "HSE06-D3(BJ)": 5.04}, "dipole_e_Å": -0.18}, {"state": "the path's end", "is": "a minimum", "energy_eV": -0.46, "lengths_Å": {"H114–O148": 0.98, "Hf116–N113": 2.1, "N113–H114": 1.98, "Hf116–O148": 4.11}, "bonded_neighbours_Å": {"N113": "H115 1.02, Si84 1.72, Hf116 2.10", "H114": "O148 0.98", "Hf116": "N113 2.10, 11 C at 2.25 to 2.57", "O148": "H114 0.98, C147 1.42"}, "bader_charges_e": {"N113": -1.75, "H114": 0.6, "Hf116": 2.23, "O148": -1.18}, "gap_eV": {"r²SCAN+rVV10": 3.91, "HSE06-D3(BJ)": 4.93}, "dipole_e_Å": 0.05}, {"state": "the surface after the step", "is": "a minimum", "lengths_Å": {"Hf116–N113": 2.08}, "bonded_neighbours_Å": {"N113": "H115 1.02, Si84 1.70, Hf116 2.08", "Hf116": "N113 2.08, 11 C at 2.25 to 2.58"}, "bader_charges_e": {"N113": -1.76, "Hf116": 2.24}, "gap_eV": {"r²SCAN+rVV10": 4.03, "HSE06-D3(BJ)": 4.84}, "band_edges_from_the_vacuum_eV": {"r²SCAN+rVV10": {"highest_filled": -5.45, "lowest_empty": -1.42}, "HSE06-D3(BJ)": {"highest_filled": -5.91, "lowest_empty": -1.06}}, "dipole_e_Å": -0.04}]}], "other_sorts_that_were_searched": [{"sort": "exchange of its Me with the face's N–H", "equation": "N–H* + Hf(MeCp)₂Me(OMe) → N–Hf(MeCp)₂(OMe)* + CH₄", "outcome": "The potential ranked it behind those above, so DFT didn't follow it."}], "rates": {"about": "Rates are by transition-state theory, from each named method's energies on r²SCAN+rVV10's structures, with a value for each temperature. The spread is the range of the methods' logarithms. rev-vdW-DF2 and optB88-vdW are close kin, so their agreement shows little. Gases are ideal, with their translation, rigid rotation, symmetry number and spin. Calculated vibrations are r²SCAN+rVV10's harmonic ones, of the whole molecule and of the surface's light atoms that it engages. A small imaginary one counts as real, and any under 50 cm⁻¹ is raised to that. Estimated vibrations come from a rule of ours, which turns a gas's rigid motions into soft vibrations and is fitted to calculated ones, so their prefactors are only typical ones. On 919 calculated states, most of them outside that fit, it misses the free energy's thermal part by 12% on average (about 13-fold in a rate at 280 °C), and by far more with bulky ligands, so it's shifted to match a like calculated state where there is one. Every site is taken to cover 0.2 nm², to match the calculated one, to ignore its neighbours and to trap each molecule that strikes it while it's empty. Desorption follows from that by detailed balance. “At once” marks a constant over kT/h, about 10¹³ s⁻¹, where this theory fails and no spread is given. A reaction's rate is how fast an unreacted site is converted for good, if that were its only reaction. A product can fall back until its by-product leaves, or until a further step uses it up, which is assumed to take a second. Only the time that a site spends unreacted is counted, so a rate can exceed that step's. The rate includes the wait for a molecule, so it can't exceed the collisions, and methods that all reach that limit may still differ on the barrier. Tunnelling, other conformers and a weakly bound molecule's free gliding are left out, so the spread isn't the whole error. These are single steps on an ideal face, and not rates of growth.", "celsius": [150, 250, 350, 450], "gas_pressure_Pa": 10, "log10_collisions_with_a_site_per_second": [4.1, 4.1, 4.0, 4.0], "the_whole_molecule": {"vibrations": "calculated", "entropy_of_adsorption_J_per_mol_K_at_250_C_and_1_bar": -210, "desorption": {"log10_prefactor_per_second_at_250_C": 18.8, "arrhenius_activation_energy_eV_at_250_C": {"r²SCAN+rVV10": 1.02, "rev-vdW-DF2": 0.93, "optB88-vdW": 1.27, "HSE06-D3(BJ)": 1.17, "ωB97M-V": 1.14}, "log10_rate_constant_per_second": {"r²SCAN+rVV10": [6.6, 9.0, 10.6, 11.7], "rev-vdW-DF2": [7.8, 9.9, 11.3, 12.3], "optB88-vdW": [3.7, 6.6, 8.6, 10.0], "HSE06-D3(BJ)": [4.8, 7.5, 9.3, 10.6], "ωB97M-V": [5.2, 7.8, 9.6, 10.8], "spread": [4.1, 3.3, 2.7, 2.3]}}, "log10_share_of_sites_taken_if_it_did_not_react": {"r²SCAN+rVV10": [-2.5, -4.9, -6.5, -7.7], "rev-vdW-DF2": [-3.7, -5.8, -7.3, -8.3], "optB88-vdW": [-0.1, -2.6, -4.5, -6.0], "HSE06-D3(BJ)": [-0.8, -3.5, -5.3, -6.6], "ωB97M-V": [-1.1, -3.7, -5.5, -6.8], "spread": [3.6, 3.2, 2.8, 2.3]}}, "reactions": [{"equation": "O–H* + Hf(MeCp)₂Me(OMe) → O–Hf(MeCp)₂Me* + MeOH", "vibrations": "calculated", "over_its_transition_state_from_the_bound_molecule": {"log10_prefactor_per_second_at_250_C": 11.1, "arrhenius_activation_energy_eV_at_250_C": {"r²SCAN+rVV10": 0.55, "rev-vdW-DF2": 0.58, "optB88-vdW": 0.63, "HSE06-D3(BJ)": 0.6, "ωB97M-V": 0.63}, "log10_rate_constant_per_second": {"r²SCAN+rVV10": [4.6, 5.8, 6.7, 7.3], "rev-vdW-DF2": [4.2, 5.5, 6.4, 7.0], "optB88-vdW": [3.7, 5.1, 6.1, 6.8], "HSE06-D3(BJ)": [4.0, 5.3, 6.3, 6.9], "ωB97M-V": [3.7, 5.1, 6.0, 6.7], "spread": [0.9, 0.7, 0.7, 0.6]}}, "log10_reverse_rate_constant_per_second": {"r²SCAN+rVV10": [12.5, 12.7, 12.9, 13.0], "rev-vdW-DF2": ["at once", "at once", "at once", "at once"], "optB88-vdW": [12.6, 12.8, 13.0, 13.1], "HSE06-D3(BJ)": [12.8, 12.9, 13.1, 13.2], "ωB97M-V": [11.1, 11.6, 11.9, 12.2]}, "desorption_of_its_by_product": "at once", "log10_chance_that_a_colliding_molecule_reacts_before_it_leaves": {"r²SCAN+rVV10": [-2.1, -3.1, -3.9, -4.4], "rev-vdW-DF2": [-4.0, -4.8, -5.3, -5.6], "optB88-vdW": [-0.3, -1.6, -2.5, -3.2], "HSE06-D3(BJ)": [-0.9, -2.2, -3.1, -3.7], "ωB97M-V": [-1.5, -2.7, -3.5, -4.1], "spread": [3.7, 3.2, 2.8, 2.4]}, "log10_rate_per_site_per_second_if_it_were_the_only_reaction": {"r²SCAN+rVV10": [2.1, 0.9, 0.2, -0.4], "rev-vdW-DF2": [0.1, -0.7, -1.2, -1.6], "optB88-vdW": [3.4, 2.5, 1.5, 0.8], "HSE06-D3(BJ)": [3.1, 1.9, 1.0, 0.3], "ωB97M-V": [2.5, 1.3, 0.5, -0.1], "spread": [3.3, 3.2, 2.7, 2.4]}}, {"equation": "O–H* + Hf(MeCp)₂Me(OMe) → O–Hf(MeCp)₂(OMe)* + CH₄", "vibrations": "calculated and estimated", "over_its_transition_state_from_the_bound_molecule": {"log10_prefactor_per_second_at_250_C": 10.5, "log10_rate_constant_per_second": {"r²SCAN+rVV10": [1.0, 2.8, 4.1, 5.0], "rev-vdW-DF2": [0.0, 2.0, 3.4, 4.4], "optB88-vdW": [-0.2, 1.8, 3.2, 4.2], "HSE06-D3(BJ)": [-0.3, 1.8, 3.2, 4.2], "ωB97M-V": [-0.6, 1.5, 2.9, 4.0], "spread": [1.6, 1.3, 1.2, 1.0]}}, "log10_rate_per_site_per_second_if_it_were_the_only_reaction": {"r²SCAN+rVV10": [-1.5, -2.1, -2.5, -2.7], "rev-vdW-DF2": [-3.7, -3.8, -3.9, -4.0], "optB88-vdW": [-0.4, -0.7, -1.3, -1.7], "HSE06-D3(BJ)": [-1.1, -1.7, -2.1, -2.4], "ωB97M-V": [-1.7, -2.2, -2.6, -2.8], "spread": [3.3, 3.1, 2.6, 2.3]}}, {"equation": "N–H* + Hf(MeCp)₂Me(OMe) → N–Hf(MeCp)₂Me* + MeOH", "vibrations": "calculated and estimated", "over_its_transition_state_from_the_bound_molecule": {"log10_prefactor_per_second_at_250_C": 11.1, "log10_rate_constant_per_second": {"r²SCAN+rVV10": [-3.4, -0.6, 1.3, 2.6], "rev-vdW-DF2": [-3.6, -0.8, 1.1, 2.5], "optB88-vdW": [-4.4, -1.4, 0.6, 2.0], "HSE06-D3(BJ)": [-3.6, -0.8, 1.1, 2.5], "ωB97M-V": [-4.8, -1.8, 0.3, 1.8], "spread": [1.4, 1.2, 1.0, 0.8]}}, "log10_rate_per_site_per_second_if_it_were_the_only_reaction": {"r²SCAN+rVV10": [-5.9, -5.5, -5.2, -5.0], "rev-vdW-DF2": [-7.2, -6.6, -6.2, -5.8], "optB88-vdW": [-4.6, -4.0, -4.0, -3.9], "HSE06-D3(BJ)": [-4.4, -4.3, -4.2, -4.1], "ωB97M-V": [-5.9, -5.5, -5.2, -5.0], "spread": [2.8, 2.6, 2.2, 1.9]}}]}, "run_times": ["relaxations with a learned potential, and not DFT, 2 runs (151 atoms): 2 to 57 s each on one shared H100.", "anneals by molecular dynamics, and relaxations with a learned potential, and not DFT, 4 runs (145 to 151 atoms): 63 to 86 s each on one shared H100.", "search for poses with the learned potential PET-MAD-S 1.6.0 and D3 (151 atoms): 2,480 s on 16 vCPUs (AMD EPYC).", "r²SCAN+rVV10 relaxation in our DFT code, with the learned potential PET-MAD choosing the steps, 16 runs (115 to 151 atoms): 37 to 268 s each on 16 vCPUs (AMD EPYC, Intel Xeon).", "r²SCAN+rVV10 single point in our DFT code, with a search for lower electronic states, 20 runs (115 to 151 atoms): 61 to 350 s each on 16 vCPUs (AMD EPYC, Intel Xeon).", "r²SCAN+rVV10 relaxation of a molecule in our DFT code, with the learned potential PET-MAD choosing the steps (36 atoms): 74 s on 16 vCPUs (AMD EPYC).", "r²SCAN+rVV10 single point of a molecule in our DFT code, with a search for lower electronic states (36 atoms): 57 s on 16 vCPUs (AMD EPYC).", "search for the step's paths with the learned potential PET-MAD and D3(BJ), 4 runs (151 atoms): 4,470 to 8,286 s each on 16 vCPUs (AMD EPYC, Intel Xeon).", "first guesses at the step's saddles with the learned potential PET-MAD and D3(BJ), 4 runs (151 atoms): 737 to 941 s each on 16 vCPUs (AMD EPYC).", "searches for saddles and their ends with a learned potential, and not DFT, 12 runs (151 atoms): 39 to 410 s each on one shared H100.", "checks of the proposed structures with the learned potential PET-MAD and D3(BJ), 4 runs (151 atoms): 221 to 1,868 s each on 8 vCPUs (Intel Xeon).", "r²SCAN+rVV10 search for saddles and their ends in our DFT code, with the learned potential PET-MAD choosing the steps, 3 runs (151 atoms): 1,054 to 1,997 s each on 32 vCPUs (AMD EPYC).", "r²SCAN+rVV10 relaxation of a molecule in our DFT code, with the learned potential PET-MAD choosing the steps, 3 runs (5 to 6 atoms): 23 to 52 s each on 8 vCPUs (AMD EPYC, Intel Xeon).", "r²SCAN+rVV10 single point of a molecule in our DFT code, with a search for lower electronic states, 3 runs (5 to 6 atoms): 29 to 61 s each on 8 vCPUs (AMD EPYC, Intel Xeon).", "rev-vdW-DF2 single point of a molecule in our DFT code, with a search for lower electronic states (36 atoms): 27 s on 16 vCPUs (AMD EPYC).", "optB88-vdW single point of a molecule in our DFT code, with a search for lower electronic states (36 atoms): 40 s on 16 vCPUs (Intel Xeon).", "HSE06-D3(BJ) single point of a molecule in our DFT code, with a search for lower electronic states (36 atoms): 16 s on one H200.", "ωB97M-V single point of a molecule in our DFT code, with a search for lower electronic states (36 atoms): 22 s on one H200.", "rev-vdW-DF2 single point of a molecule in our DFT code, with a search for lower electronic states, 3 runs (5 to 6 atoms): 14 to 38 s each on 8 vCPUs (AMD EPYC, Intel Xeon).", "optB88-vdW single point of a molecule in our DFT code, with a search for lower electronic states, 3 runs (5 to 6 atoms): 32 to 37 s each on 8 vCPUs (Intel Xeon).", "HSE06-D3(BJ) single point of a molecule in our DFT code, with a search for lower electronic states, 3 runs (5 to 6 atoms): 15 to 39 s each on 8 vCPUs (AMD EPYC, Intel Xeon).", "ωB97M-V single point of a molecule in our DFT code, with a search for lower electronic states, 3 runs (5 to 6 atoms): 40 to 96 s each on 8 vCPUs (AMD EPYC, Intel Xeon).", "rev-vdW-DF2 single point in our DFT code, with a search for lower electronic states, 3 runs (115 to 151 atoms): 93 to 266 s each on 16 vCPUs (Intel Xeon).", "optB88-vdW single point in our DFT code, with a search for lower electronic states, 3 runs (115 to 151 atoms): 63 to 121 s each on 16 vCPUs (AMD EPYC, Intel Xeon).", "HSE06-D3(BJ) single point in our DFT code, with a search for lower electronic states, 3 runs (115 to 151 atoms): 145 to 406 s each on 16 vCPUs (AMD EPYC).", "ωB97M-V single point in our DFT code, with a search for lower electronic states, 3 runs (115 to 151 atoms): 693 to 2,400 s each on 16 vCPUs (AMD EPYC, Intel Xeon).", "rev-vdW-DF2 single points on 4 structures in our DFT code, with a search for lower electronic states, 3 runs (151 atoms): 202 to 337 s each on 16 vCPUs (AMD EPYC, Intel Xeon).", "optB88-vdW single points on 4 structures in our DFT code, with a search for lower electronic states, 3 runs (151 atoms): 292 to 585 s each on 16 vCPUs (AMD EPYC, Intel Xeon).", "HSE06-D3(BJ) single points on 4 structures in our DFT code, with a search for lower electronic states, 3 runs (151 atoms): 1,426 to 2,246 s each on 16 vCPUs (Intel Xeon).", "ωB97M-V single points on 4 structures in our DFT code, with a search for lower electronic states, 3 runs (151 atoms): 3,617 to 6,829 s each on 16 vCPUs (AMD EPYC).", "r²SCAN+rVV10 force constants by finite differences in our DFT code, 20 runs (36 to 151 atoms): 68 to 6,305 s each on 16 vCPUs (AMD EPYC, Intel Xeon).", "r²SCAN+rVV10 force constants by finite differences in our DFT code (6 atoms): 180 s on 8 vCPUs (Intel Xeon)."]}